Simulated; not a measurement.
{"formula": "Sr3CaCoO6", "space_group": "R-3c", "property": "relaxed structure and formation energy", "method": {"name": "r²SCAN+U (U = 2.3 eV on Co)", "program": "dft", "known_error": "On oxides and halides with a U in our tests, it missed measured formation enthalpies by 0.03 eV per atom and volumes by 1% on average. Its competing phases and elements may have used one too. Put on one zero, their energies agreed within 0.13 meV per atom in nine of ten, but about one magnetic run in fifty ended in another state."}, "notes": ["A learned potential took the relaxation's first steps, and DFT finished it. No distortion of lower symmetry was looked for, except any that an order of spins or orbitals brings, so the crystal may be unstable against one.", "The hull is built from a list of measured and predicted phases of these elements, in the same method. Most of those were relaxed by a learned potential and then loosely by DFT, which in a few left the potential's cell as it was.", "The energies of the metals with a U, and of O₂, F₂ and Cl₂, each have a shift that is fitted to measured formation enthalpies.", "The formation energy is relative to fcc Sr (ferromagnetic in r²SCAN, unlike the real metal; the moments lower that metal by about 8 meV per Sr atom), fcc Ca, Co's fitted energy and O₂'s fitted energy.", "Our list of phases has no other structure of this formula, so none was compared.", "In our tests on oxides, the gap in r²SCAN with a U missed measured ones by 0.5 eV on average, and was about as often too wide as too narrow.", "r²SCAN+U can choose the wrong magnetic order, or give one to a crystal that really has none."], "caution": "Some of these results are doubtful; see the notes after them.", "values": {"formation_energy_eV_per_atom": -2.627, "energy_above_hull_meV_per_atom": 0, "band_gap_eV": 1.77, "gap_is_direct": false, "least_direct_gap_eV": 1.85, "density_g_per_cm3": 5.06, "volume_Å3_per_atom": 13.67, "magnetic_order": "ferromagnetic", "kind_of_order_is_decided_in_this_method": false, "net_moment_μB_per_formula_unit": 1.0, "dimensions_of_bonding": 3, "is_polar": false, "nearest_neighbours_Å": {"Co–O": 1.94, "Ca–O": 2.3, "Sr–O": 2.56}, "neighbours": {"Sr": "8 O at 2.56 to 2.69 Å", "Ca": "6 O at 2.30 Å [distorted CaO₆ trigonal prism]", "Co": "6 O at 1.94 Å [CoO₆ octahedron]", "O": "1 Co at 1.94 Å, 1 Ca at 2.30 Å and 4 Sr at 2.56 to 2.69 Å"}, "shortest_distances_of_other_pairs_Å": {"Ca–Co": 2.83, "Sr–Co": 3.2, "Sr–Ca": 3.51, "Sr–Sr": 3.59}, "lowest_mixture_of_other_formulas": [{"formula": "Sr6Co5O15", "space_group": "R3", "share_of_atoms": 0.473, "formation_energy_eV_per_atom": -2.112, "structure_is_from": "the Materials Project"}, {"formula": "SrO", "space_group": "Fm-3m", "share_of_atoms": 0.291, "formation_energy_eV_per_atom": -3.05, "structure_is_from": "the Materials Project"}, {"formula": "CaO", "space_group": "Fm-3m", "share_of_atoms": 0.182, "formation_energy_eV_per_atom": -3.293, "structure_is_from": "the Materials Project"}, {"formula": "SrO2", "space_group": "C2/c", "share_of_atoms": 0.054, "formation_energy_eV_per_atom": -2.196, "structure_is_from": "OQMD"}], "energy_above_that_mixture_meV_per_atom": -24}, "structure": {"cell": {"a": 9.596, "c": 11.311}, "sites": [["Sr", "18e", 0.3661, 0, 0.25], ["Ca", "6a", 0, 0, 0.25], ["Co", "6b", 0, 0, 0], ["O", "36f", 0.0219, 0.1734, 0.3991]], "relaxed_in": "r²SCAN+U (U = 2.3 eV on Co)", "before_relaxation": {"source": "a guess, made by putting other elements into another crystal's structure, and relaxing or resizing it with learned potentials", "space_group": "R-3c", "cell": {"a": 9.6, "c": 11.304}, "sites": [["Sr", "18e", 0.3669, 0, 0.25], ["Ca", "6a", 0, 0, 0.25], ["Co", "6b", 0, 0, 0], ["O", "36f", 0.0219, 0.1733, 0.3994]]}}, "notes_on_the_results": {"notes": ["Another state ties with parallel spins, which are shown by convention.", "The lowest orders that were compared lie within 1 meV per magnetic atom of each other, so in this method the crystal would order only below about 10 K, if at all, unless other pairs of spins couple more strongly.", "Through its 8 O, Sr shares faces with 4 Sr and 2 Co, edges with 4 Sr and 3 Ca, and corners with 4 Sr, 2 Ca and 2 Co. Through its 6 O, Ca shares faces with 2 Co, edges with 9 Sr, and corners with 6 Sr. Through its 6 O, Co shares faces with 6 Sr and 2 Ca, and corners with 6 Sr.", "The SrO₂ in the mixture lies 9 meV per atom below a measured form, which is in space group I4/mmm (COD 1010114).", "The relaxed crystal is itself among the listed phases, one built by analogy with a form of Sr₃CaIrO₆.", "The magnetic order is undecided, since the lowest states are too close to rank with confidence.", "The gap depends on the order: in r²SCAN+U and on the same k-points, another state, with opposed spins and no net moment, has a gap that is 0.11 eV wider.", "Occupations of the d shells' natural orbitals, out of 1 for each spin, with U = 2.3 eV on Co: Co, majority 1.00 × 3, 0.58 × 2 and minority 1.00, 0.99, 0.41, 0.39, 0.17.", "The electrons with a U may settle in several states, and this is the lowest that a search found in this cell. The orbitals with a U have less symmetry than the starting structure, and the atoms were free to follow.", "The band gap runs from the top of the valence bands at Γ in the minority spin to the bottom of the conduction bands at Γ in the other. The least direct gap within one spin lies at Γ."]}, "run_times": {"relaxation_and_ground_state": ["The learned potential PET-OMat, first guess at the structure, which DFT may not use (22 atoms): 7 s on 4 vCPUs (AMD EPYC).", "r²SCAN+U single point, 12 runs (22 atoms): from 10 s to 44 s (both of those: 32 k-points, spin-polarised) on 4 vCPUs (AMD EPYC), summing to 4.8 min.", "r²SCAN+U single point, 14 runs (spin-polarised): from 9 s (22 atoms, 32 k-points, light settings) to 85 s (44 atoms, 64 k-points) on 16 vCPUs (AMD EPYC), summing to 6.8 min.", "r²SCAN+U relaxation, 5 runs (spin-polarised): from 13 s (22 atoms, 32 k-points, 2 steps) to 48 s (44 atoms, 64 k-points, 2 steps) on 16 vCPUs (AMD EPYC), summing to 2.1 min.", "r²SCAN+U single point (22 atoms, 32 k-points, spin-polarised): 45 s on 4 vCPUs (AMD EPYC).", "r²SCAN+U search for the lowest filling of the orbitals, 2 runs (22 atoms, spin-polarised, light settings): 15 s (12 k-points) and 6.2 min (3×3×3 k-mesh) on 4 vCPUs (AMD EPYC).", "r²SCAN+U single point with band energies, 2 runs (22 atoms, 128 k-points, spin-polarised): 17 s (bands at 5 k-points) and 43 s (bands at 75 k-points) on 16 vCPUs (AMD EPYC).", "Together these used 3.4 vCPU-hours."]}}